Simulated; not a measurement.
{"formula": "Sc3Fe4P4", "space_group": "Immm", "property": "magnetic ordering temperature, exchange couplings and magnons", "method": {"name": "r²SCAN linear response, with a classical Monte Carlo", "program": "The DFT code and UppASD 6.0.2"}, "notes": ["The spins are turned slightly, with all the electrons free to relax, and the energy is mapped on E = −Σ J e·e over pairs of unit vectors, so a positive J favours parallel spins.", "The model leaves out anisotropy, which can hold a collinear order against a small gain.", "The Curie–Weiss temperature is much rougher than an ordering temperature, and can have the wrong sign where couplings compete.", "A coupling's neighbours are the number of such pairs that an atom of its first site has, on average.", "The remaining notes are on the crystal's structure and ground state.", "r²SCAN puts the magnetic metals Cr, Fe and Co too low in energy beside many of their compounds, so one that has been made can seem unstable, most of all where that element is among its competing phases.", "r²SCAN can give a metal moments that are too large, or that the real one lacks, and can choose the wrong order."], "caution": "Some of these results are doubtful; see the notes after them.", "values": {"neel_temperature_K": null, "mean_field_temperature_K": null, "curie_weiss_temperature_K": 902, "model_keeps_the_order": false, "magnon_bandwidth_meV": null, "mean_spins_with_what_they_induce_μB": {"Fe": 2.04}, "chief_couplings": [{"pair": "Fe–Fe", "distance_Å": 2.61, "neighbours": 2, "spins": "parallel", "J_meV": 66.8}, {"pair": "Fe–Fe", "distance_Å": 2.76, "neighbours": 1, "spins": "opposed", "J_meV": 3.8}, {"pair": "Fe–Fe", "distance_Å": 3.54, "neighbours": 2, "spins": "parallel", "J_meV": 34.5}, {"pair": "Fe–Fe", "distance_Å": 4.16, "neighbours": 1, "spins": "opposed", "J_meV": -36.7}, {"pair": "Fe–Fe", "distance_Å": 4.27, "neighbours": 4, "spins": "opposed", "J_meV": 15.0}, {"pair": "Fe–Fe", "distance_Å": 4.49, "neighbours": 1, "spins": "opposed", "J_meV": 20.7}, {"pair": "Fe–Fe", "distance_Å": 4.49, "neighbours": 2, "spins": "opposed", "J_meV": -10.0}, {"pair": "Fe–Fe", "distance_Å": 5.28, "neighbours": 1, "spins": "parallel", "J_meV": 14.4}, {"pair": "Fe–Fe", "distance_Å": 7.08, "neighbours": 2, "spins": "parallel", "J_meV": -7.6}, {"pair": "Fe–Fe", "distance_Å": 7.08, "neighbours": 2, "spins": "parallel", "J_meV": -0.9}]}, "structure": {"cell": {"a": 3.539, "b": 6.92, "c": 12.552}, "sites": [["Sc", "2a", 0, 0, 0], ["Sc", "4j", 0.5, 0, 0.3847], ["Fe", "8l", 0, 0.3006, 0.3209], ["P", "4h", 0, 0.2143, 0.5], ["P", "4i", 0, 0, 0.2243]], "relaxed_in": "r²SCAN", "starting_structure": "a calculated one from the Open Quantum Materials Database"}, "ground_state": {"method": "r²SCAN", "program": "dft", "energy_above_hull_meV_per_atom": 73, "magnetic_order": "antiferromagnetic"}, "notes_on_the_results": {"notes": ["With all its spins parallel, the crystal lies 28 meV per spin above this order in r²SCAN, which is far more than in the model. So its spins don't follow the model, and none of these values can be relied on.", "In this calculation it is a metal.", "All of one atom's couplings add up to: Fe +226 meV. In such a sum each counts as positive where it favours this order. The model fades them out between 12 and 24 Å, and each sum is of the faded ones, though the chief couplings are given whole. In the model, parallel spins lie 3.4 meV per spin below this order, with the structure held.", "Cooled in UppASD, the model ends in another collinear order, 3.4 meV per spin below this order. That gain is 2.9% of the cooled state's energy. In that state the Fe–Fe pairs at 4.27 Å that are opposed in this order have a mean cosine of +1.00, and the Fe–Fe pairs at 4.49 Å that are opposed in this order have a mean cosine of +1.00.", "In a classical Monte Carlo (UppASD) the cooled state orders at 490 K, against 902 K in mean field. Since that state isn't the collinear order that was calculated, neither of its temperatures is given as a value. Couplings from small turns may not hold so far from the calculated order, so they suggest only that turning some spins would lower it.", "The response is on a k-mesh of 640 points, with a smearing of 0.1 eV.", "A metal's distant couplings converge slowly. In our test on 142 metals of up to 16 atoms, by the force theorem, a k-mesh 1.5 times as fine, with the couplings faded out by 36 Å, changed the mean-field temperature by a median 1%. It changed those stiffnesses and magnon speeds that we would give as values by a median 3%, and one in ten by over 14%, and it reversed the order's stability against small turns in 9 of the metals.", "The remaining notes are on the crystal's structure and ground state.", "Against the structure on which the magnetic orders were first compared, the lowest one's relaxation strains the crystal by up to 1.3%."]}, "run_times": {"this_property": ["r²SCAN single point (11 atoms, 120 k-points, spin-polarised, light settings): 12 s on 4 vCPUs (AMD EPYC).", "r²SCAN single point with exchange couplings (11 atoms, 640 k-points, spin-polarised): 26 min on 8 vCPUs (Intel Xeon).", "UppASD, classical Heisenberg Monte Carlo temperature scan with the model's ground state (4 spins and 2,986 couplings per cell, supercells of some thousands of spins): 7.1 min on 4 vCPUs (AMD EPYC).", "Together these used 3.9 vCPU-hours."]}}